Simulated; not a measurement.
{"formula": "CsAg2ZrCl8", "space_group": "P-1", "property": "electric field gradients and quadrupole couplings", "method": {"name": "r²SCAN+rVV10", "program": "dft", "known_error": "In our tests on 74 crystals, 83 quadrupole couplings of various elements lay typically 10% from the measured ones, and within 25% four times in five, though small ones can be far off."}, "notes": ["The gradients are for atoms at rest. Vzz is the tensor's principal value of largest size. A coupling is the size of eQVzz/h, for the isotope's tabulated quadrupole moment Q (Stone, IAEA, INDC(NDS)-0833, 2021). A site's number counts its element's sites in the structure's order."], "caution": "Some of these results are doubtful; see the notes after them.", "structure": {"cell": {"a": 6.285, "b": 6.493, "c": 8.531, "alpha": 94.04, "beta": 107.59, "gamma": 99.56}, "sites": [["Cs", "1a", 0, 0, 0], ["Ag", "2i", 0.3433, 0.4513, 0.7773], ["Zr", "1f", 0.5, 0, 0.5], ["Cl", "2i", 0.1419, 0.7609, 0.3466], ["Cl", "2i", 0.2515, 0.5261, 0.032], ["Cl", "2i", 0.2902, 0.2946, 0.4871], ["Cl", "2i", 0.4237, 0.9129, 0.7608]], "relaxed_in": "r²SCAN+rVV10", "starting_structure": "a calculated one from the Alexandria database"}, "values": {"sites": {"Cs": {"Vzz_1e21_V_per_m2": 6.72, "asymmetry": 0.87, "isotope": "133Cs", "quadrupole_coupling_size_MHz": 0.557, "highest_NQR_line_MHz": 0.11}, "Ag": {"Vzz_1e21_V_per_m2": -5.49, "asymmetry": 0.66}, "Zr": {"Vzz_1e21_V_per_m2": -3.43, "asymmetry": 0.22, "isotope": "91Zr", "quadrupole_coupling_size_MHz": 14.6, "highest_NQR_line_MHz": 4.34}, "Cl1": {"Vzz_1e21_V_per_m2": 7.43, "asymmetry": 0.15, "Vzz_axis": "towards a neighbouring Zr", "isotope": "35Cl", "quadrupole_coupling_size_MHz": 14.7, "highest_NQR_line_MHz": 7.37}, "Cl2": {"Vzz_1e21_V_per_m2": 15.9, "asymmetry": 0.76, "Vzz_axis": "at 53° to its shortest bond (to Ag)", "isotope": "35Cl", "quadrupole_coupling_size_MHz": 31.4, "highest_NQR_line_MHz": 17.1}, "Cl3": {"Vzz_1e21_V_per_m2": -9.03, "asymmetry": 0.83, "Vzz_axis": "at 89° to its shortest bond (to Zr)", "isotope": "35Cl", "quadrupole_coupling_size_MHz": 17.8, "highest_NQR_line_MHz": 9.88}, "Cl4": {"Vzz_1e21_V_per_m2": 5.36, "asymmetry": 0.71, "Vzz_axis": "towards a neighbouring Zr", "isotope": "35Cl", "quadrupole_coupling_size_MHz": 10.6, "highest_NQR_line_MHz": 5.71}}}, "ground_state": {"method": "r²SCAN+rVV10", "program": "dft", "energy_above_hull_meV_per_atom": 85, "magnetic_order": "none"}, "notes_on_the_results": {"notes": ["By Löwdin's projections, Cl1's p orbital along the axis of Vzz holds 1.74 electrons, and the two across it 1.84 each on average; Cl2's p orbital along the axis of Vzz holds 1.63 electrons, and the two across it 1.88 each on average; Cl3's p orbital along the axis of Vzz holds 1.89 electrons, and the two across it 1.77 each on average. These counts move charge from anions to cations, so they compare only between sites with like neighbours, and to about 0.03 electron. In our tests such counts followed large changes of a gradient, but not always those of about 10%.", "At Cs, Ag and Zr, a coarser mesh of k-points may change the gradient by up to a quarter, or by 0.04 × 10²¹ V/m² where it is small.", "Where the asymmetry is near 1, Vzz's sign and axis say little.", "The remaining notes are on the crystal's structure and ground state.", "The crystal's relaxation moved far from the starting structure.", "Started from a learned potential's guess instead, DFT relaxes the crystal into another form, with space group P-1 and 28.15 Å³ per atom, which is 27 meV per atom lower, and which the energy above the hull doesn't count.", "The ground state's Fermi level lies about 0.3 eV below a gap of about 2.6 eV, with 1 hole between them for every 12 atoms.", "By the formula's charges, there are holes on its Ag or its anions, which r²SCAN+rVV10 may spread too far. So the real crystal may have moments or a gap, as most other salts with such holes do in our calculations."]}, "run_times": {"this_property": ["r²SCAN+rVV10 single point with electric field gradients, 2 runs (12 atoms): 32 s (280 k-points) and 69 s (640 k-points) on 16 vCPUs (Intel Xeon).", "r²SCAN+rVV10 single point (12 atoms, 280 k-points): 41 s on 16 vCPUs (Intel Xeon).", "Together these used 38 vCPU-minutes."]}}